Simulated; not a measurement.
{"formula": "Nb3Ru", "space_group": "Cmcm", "property": "optical response and colour of a metal", "method": {"name": "r²SCAN", "program": "dft", "known_error": "In our tests on 21 metals, its reflectance near 633 nm missed the measured one by 4 percentage points in the median, but by 19 to 28 in copper, TiN and AuAl₂, and in an earlier test by 38 in VN."}, "notes": ["The spectrum is that of independent particles, without local fields or spin–orbit coupling. The free electrons' damping isn't calculated, but taken as 0.1 eV. The transitions between bands are smeared by 0.1 eV, and their lifetimes, which would smooth peaks and dips, are left out.", "A reflectance is a flat surface's at normal incidence, and the colour is that of its mirror reflection in daylight. They and ε are means over polarisations. The film is free-standing and has that mean ε, and the sunlight is AM1.5G. The sphere is far smaller than the wavelength, and a value for a range is a mean over photon energy.", "The lowest plasmon is taken as the first energy at which ε₁ rises through zero with an ε₂ under 2, or under 5 if that zero is sharp. The strongest peak of energy loss can lie far higher. Over 8 eV ε₁ often grazes zero, so the plasmon can be many eV wide, and another zero could have counted. Its energy hasn't been tested against measurement."], "values": {"unscreened_plasma_energy_of_free_electrons_eV": 5.46, "least_unscreened_plasma_energy_over_polarisations_eV": 5.3, "polarisation_of_plasmon_and_onset": "none, as they are those of the mean ε", "lowest_plasmon_eV": 10.96, "interband_onset_eV": null, "reflectance_percent": {"450 nm": 62, "550 nm": 67, "633 nm": 68, "650 nm": 69}, "permittivity_at_633_nm": {"ε1": -11, "ε2": 38}, "interband_ε2": {"0.5 eV": 74, "0.75 eV": 70, "1 eV": 59, "1.25 eV": 55, "1.5 eV": 50, "2 eV": 37, "3 eV": 20, "5 eV": 16}, "plasmonic_quality_−ε1/ε2_at_633_nm": 0.28, "colour_CIELAB": {"L*": 86, "a*": 0, "b*": 4, "C*": 4}, "sunlight_absorbed_by_an_opaque_piece_percent": 31, "daylight_through_a_10_nm_film_percent": 12, "width_of_hyperbolic_range_eV": 0.0, "absorption_of_a_small_sphere_in_water_um2_per_um3": {"400 to 700 nm": 9.9, "700 to 1350 nm": 2.7}, "mean_interband_ε2_from_800_to_2500_nm": 61}, "structure": {"cell": {"a": 6.453, "b": 9.105, "c": 4.556}, "sites": [["Nb", "4c", 0, 0.1245, 0.25], ["Nb", "8g", 0.2478, 0.3754, 0.25], ["Ru", "4c", 0, 0.6254, 0.25]], "relaxed_in": "r²SCAN", "starting_structure": "a calculated one from the Alexandria database"}, "ground_state": {"method": "r²SCAN", "program": "dft", "energy_above_hull_meV_per_atom": 14, "magnetic_order": "none"}, "notes_on_the_results": {"notes": ["The free electrons' plasma energy is 5.46 eV (5.7 along a, 5.3 along b and 5.4 along c). With the transitions between bands, the lowest plasmon lies at 10.96 eV, where the mean ε₁ rises through zero and ε₂, with the free electrons' part, is 1.3.", "The mean ε₂ of the transitions between bands is already over 1 at 0.3 eV, the lowest energy that is looked at, so no onset is given. A clear window, in which it stays under 1 just above the plasmon, is looked for only where the plasmon lies under 5 eV.", "At 633 nm, depending on the polarisation, it reflects 70% along a, 68% along b and 68% along c, a contrast of 2 points.", "The absorption of a small sphere of it in water has no strong, clear peak between 0.5 and 5 eV, but rises to 31 μm² per μm³ by 5 eV. The sphere's plasmon needs ε₁ near −3.5 and a small ε₂.", "From 0.83 eV to 0.95 eV, ε₁ is negative for one polarisation and positive for another, and that is the widest of several such stretches. But to count as hyperbolic it has to be larger in size than ε₂ in both, and no such range is 0.05 eV wide. Within that stretch it comes nearest at 0.88 eV, where ε is −9.4 + 61i along a, 1.3 + 73i along b and −31 + 69i along c.", "The remaining notes are on the crystal's structure and ground state.", "The crystal lies 14 meV per atom above another structure of this formula, one from OQMD in space group P4/mmm."]}, "run_times": {"this_property": ["r²SCAN single point with independent-particle optics (8 atoms, 480 k-points, 240-point k-mesh for the optics, 138 bands, k·p interpolation between the k-points): 3.7 min on 4 vCPUs (Intel Xeon)."]}}